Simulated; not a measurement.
{"formula": "Sc3ZrC2Te2", "space_group": "P3m1", "property": "optical response and colour of a metal", "method": {"name": "r²SCAN", "program": "dft", "known_error": "In our tests on 21 metals, its reflectance near 633 nm missed the measured one by 4 percentage points in the median, but by 19 to 28 in copper, TiN and AuAl₂, and in an earlier test by 38 in VN."}, "notes": ["The spectrum is that of independent particles, without local fields or spin–orbit coupling. The free electrons' damping isn't calculated, but taken as 0.1 eV. The transitions between bands are smeared by 0.1 eV, and their lifetimes, which would smooth peaks and dips, are left out.", "A reflectance is a flat surface's at normal incidence, and the colour is that of its mirror reflection in daylight. They and ε are means over polarisations. The film is free-standing and has that mean ε, and the sunlight is AM1.5G. The sphere is far smaller than the wavelength, and a value for a range is a mean over photon energy. The dip is the lowest clear local minimum from 390 to 750 nm, and its place is only rough.", "The lowest plasmon is taken as the first energy at which ε₁ rises through zero with an ε₂ under 2, or under 5 if that zero is sharp. The strongest peak of energy loss can lie far higher."], "values": {"unscreened_plasma_energy_of_free_electrons_eV": 3.01, "least_unscreened_plasma_energy_over_polarisations_eV": 1.04, "polarisation_of_plasmon_and_onset": "across c", "lowest_plasmon_eV": 0.92, "interband_onset_eV": null, "width_of_clear_window_above_plasmon_eV": 0.0, "reflectance_percent": {"450 nm": 35, "550 nm": 39, "633 nm": 41, "650 nm": 41}, "permittivity_at_633_nm": {"ε1": 8.6, "ε2": 13}, "dip_in_reflectance": {"wavelength_nm": 420, "reflectance_percent": 34}, "interband_ε2": {"0.5 eV": 24, "0.75 eV": 5.3, "1 eV": 5.0, "1.25 eV": 10, "1.5 eV": 7.7, "2 eV": 12, "3 eV": 9.4, "5 eV": 9.1}, "colour_CIELAB": {"L*": 68, "a*": 0, "b*": 4, "C*": 4}, "sunlight_absorbed_by_an_opaque_piece_percent": 59, "daylight_through_a_10_nm_film_percent": 36, "width_of_hyperbolic_range_eV": 0.25, "absorption_of_a_small_sphere_in_water_um2_per_um3": {"400 to 700 nm": 12, "700 to 1350 nm": 6.3}, "mean_interband_ε2_from_800_to_2500_nm": 8.3}, "structure": {"cell": {"a": 3.58, "c": 13.166}, "sites": [["Sc", "1a", 0, 0, 0], ["Sc", "1a", 0, 0, 0.3169], ["Sc", "1b", "1/3", "2/3", 0.4955], ["Zr", "1b", "1/3", "2/3", 0.8187], ["C", "1c", "2/3", "1/3", 0.4083], ["C", "1c", "2/3", "1/3", 0.9057], ["Te", "1a", 0, 0, 0.6588], ["Te", "1b", "1/3", "2/3", 0.158]], "relaxed_in": "r²SCAN", "starting_structure": "a calculated one from the Open Quantum Materials Database"}, "ground_state": {"method": "r²SCAN", "program": "dft", "energy_above_hull_meV_per_atom": 82, "magnetic_order": "none"}, "notes_on_the_results": {"notes": ["The free electrons' plasma energy is 3.01 eV (3.6 across c and 1.0 along c). The plasmon is given for light polarised across c, where the crystal conducts best. With the transitions between bands, the lowest plasmon lies at 0.92 eV, where that polarisation's ε₁ rises through zero and ε₂, with the free electrons' part, is 4.9. With such a loss a zero counts only if its width is under a fifth of its energy, and this one's width is 0.10 eV, which depends on the assumed damping. By axis, the lowest plasmons are: 0.92 eV across c and none under 8 eV (a zero at 0.13 eV is too damped) along c.", "Up to 8 eV, the mean ε₂ of the transitions between bands has local peaks of 28 at 0.4 eV, 12 at 1.2 eV, 13 at 1.9 eV and 12 at 4.3 eV. For light polarised across c, the ε₂ of the transitions between bands is already over 1 at 0.3 eV, the lowest energy that is looked at, so no onset is given. It is over 1 at the plasmon, so no clear window, in which it would stay under 1, opens there.", "At 633 nm, depending on the polarisation, it reflects 37% across c and 47% along c, a contrast of 10 points.", "Between 0.5 and 5 eV, a small sphere of it in water absorbs with its most prominent peak at 0.89 eV, where its cross-section for each volume is 12 μm² per μm³ and ε is −2.7 + 5.1i for the polarisation that absorbs most. By 5 eV that cross-section has risen further, to 47. The sphere's plasmon needs ε₁ near −3.5 and a small ε₂.", "From 0.60 eV to 0.85 eV the crystal is hyperbolic: ε₁ is negative for one polarisation and positive for another, and in both larger in size than ε₂. The loss matters least at 0.62 eV, where ε is −28 + 18i across c and 5.7 + 2.9i along c. Its lower end is set by the positive ε₁, and just beyond it ε is 4.0 + 4.8i along c. Its upper end is set by the negative ε₁, and just beyond it ε is −5.6 + 5.7i across c."]}, "run_times": {"this_property": ["r²SCAN single point with independent-particle optics (8 atoms, 576 k-points, 108 bands, k·p interpolation between the k-points): 78 s on 4 vCPUs (AMD EPYC)."]}}